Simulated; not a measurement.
{"formula": "KTl2NdBr6", "space_group": "R3", "property": "band gap", "method": {"name": "HSE06, without phonons or spin–orbit coupling, but for the values that name the coupling", "program": "Our DFT code (and our DFT code for the ground state's spin–orbit coupling)", "known_error": "In our tests on ten halides of Tl or Pb, HSE06 without spin–orbit coupling missed the measured gap by 0.3 eV on average, either way."}, "notes": ["Real 4f levels can lie within the gap, and absorb light below it.", "In our tests on five halides of Tl or Pb, HSE06's gap with the coupling was 0.4 to 1.0 eV narrower than the measured one.", "Coordinates of k are in the reciprocal axes of the conventional cell.", "The remaining notes are on the crystal's structure and ground state.", "Nd is calculated as trivalent, with its 4f electrons held in the core, so their moment and levels are left out. Its PAW file is pslibrary's, regenerated with an added f projector that was set by agreement with VASP."], "structure": {"cell": {"a": 8.2, "c": 19.441}, "sites": [["K", "3a", 0, 0, 0], ["Tl", "3a", 0, 0, 0.2178], ["Tl", "3a", 0, 0, 0.7319], ["Nd", "3a", 0, 0, 0.5114], ["Br", "9b", 0.0145, 0.7331, 0.6061], ["Br", "9b", 0.0659, 0.3397, 0.1026]], "relaxed_in": "r²SCAN+rVV10", "starting_structure": "a calculated one from the Alexandria database"}, "values": {"band_gap_eV": 4.72, "gap_type": "indirect", "valence_top_at": "Γ", "conduction_bottom_at": "zone-boundary point k = (0.5, 0, 0.5)", "least_direct_gap_eV": 4.86, "least_direct_gap_at": "zone-boundary point k = (0.5, 0, 0.5)", "band_gap_with_spin_orbit_eV": 4.41, "least_direct_gap_with_spin_orbit_eV": 4.53}, "ground_state": {"method": "r²SCAN+rVV10", "program": "Our DFT code, and our DFT code for spin–orbit coupling", "energy_above_hull_meV_per_atom": 71, "band_gap_eV": 4.16, "band_gap_with_spin_orbit_eV": 3.85, "magnetic_order_without_4f_moments": "none"}, "notes_on_the_results": {"notes": ["The gap with spin–orbit coupling is HSE06's, less the 0.31 eV that the coupling takes from the gap in r²SCAN+rVV10 on this structure. That is only an estimate. The least direct gap with it is estimated in the same way. HSE06 itself wasn't run with the coupling, which the build that ran it can't add with 4f electrons in the core.", "The remaining notes are on the crystal's structure and ground state.", "The earlier builds can't add it with PAW files that hold 4f electrons in the core. The two runs' gaps are 3.86 eV with the coupling and 4.17 eV without it, and the gap that is given adds that change to the ground state's own."]}, "run_times": {"this_property": ["Our DFT code, HSE06 single point with band energies (10 atoms, 16 k-points, bands at 3 k-points): 32 s on 16 vCPUs (Intel Xeon)."]}}